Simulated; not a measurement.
{"formula": "Mg3HgS4", "space_group": "P-43m", "property": "point defect", "of": {"defect": "Mg on Hg's site"}, "method": {"name": "HSE06 supercell at one k-point, with the atoms held where r²SCAN left them after a search in PBEsol, and corrected for its size", "program": "VASP 6.6.1, with our DFT code for the band gap and the permittivities, and pydefect 0.10.1 for the correction"}, "notes": ["An electron that might trap itself beside it wasn't sought. Only the nearest neighbours are listed, so longer bonds may be left out.", "The remaining notes are on the crystal's structure and ground state.", "The gap in r²SCAN is typically 20 to 30% too narrow, by our tests."], "caution": "Some of these results are doubtful; see the notes after them.", "values": {"host_band_gap_eV": 2.98, "stable_charges": [0], "transition_levels": []}, "structure": {"cell": {"a": 5.724}, "sites": [["Mg", "3c", 0, 0.5, 0.5], ["Hg", "1a", 0, 0, 0], ["S", "4e", 0.2587, 0.2587, 0.2587]], "relaxed_in": "r²SCAN", "starting_structure": "a calculated one, made by putting other elements into a structure from the Materials Project or the Crystallography Open Database and relaxing it with the learned potential PET-OMat"}, "ground_state": {"method": "r²SCAN", "program": "our DFT code", "energy_above_hull_meV_per_atom": 34, "magnetic_order": "none"}, "notes_on_the_results": {"notes": ["Charges from +2 to −2 were calculated, in a supercell of 48 atoms whose images lie 9.9 Å apart. There, at one mean-value k-point, away from Γ, VASP relaxed 17 defect structures with PBEsol, and then, with r²SCAN, the best at each charge that the defect held. A relaxation stops, often at its first step in the second functional, once it is predicted to gain under 4 meV more in the first or 8 meV in the second, and that gain is counted. One that runs out of steps may have up to 50 meV left. The size correction (after Kumagai and Oba) uses a static permittivity of 8.5.", "VASP then ran HSE06 on two of the defect's structures and on the perfect cell, with the atoms held. Those are the states that were stable in r²SCAN or might become so, and the hybrid hasn't tested any other charge. The valence-band top is the perfect cell's highest level, moved by r²SCAN's step from its k-point to the true top, and the gap of 3.0 eV is HSE06's by our DFT code. These values leave out spin–orbit coupling, which narrows the ground state's gap by 0.02 eV.", "The defect is neutral at every Fermi level, with no level found in the gap. No positive state was found to be stable in the gap (though the crossing (+2/0) lies only 0.07 eV inside the valence band). No negative state was found to be stable in the gap.", "Counting from the valence-band top, the study from r²SCAN's energies, in the same gap, has no level in the gap.", "At a charge of 0, it has 4 S at 2.45 Å, where Hg had 4 S at 2.57 Å.", "HSE06 often makes so wide a gap too narrow, by a few tenths of an eV or, in the widest, by over 2 eV, so levels may lie further from one edge or both than is given, and one just inside the true gap may be missed.", "Another form of this crystal is 4 meV per atom lower, so this one may be unstable to a distortion that this supercell can't hold."], "on_the_method": {"known_error": "This sort of defect wasn't checked systematically, but donors' levels deeper than 0.1 eV were 0.3 eV from measured ones on average, and anion vacancies' 0.5 eV."}}, "run_times": {"this_property": ["Our DFT code, r²SCAN single point (8 atoms, 54 k-points): 3 s on 4 vCPUs (AMD EPYC 9R45).", "Our DFT code, HSE06 single point with band energies (8 atoms, 54 k-points, bands at 2 k-points): 20 s on 16 vCPUs (AMD EPYC).", "Our DFT code, r²SCAN single point with band energies (8 atoms, 5×5×5 k-mesh, bands at 4 k-points): 5 s on 4 vCPUs (Intel Xeon 6975P-C).", "Our DFT code, r²SCAN DFPT Γ-point phonons, permittivity and Born charges with their ground state (8 atoms, 5×5×5 k-mesh, further k-points of its own for the field's response): 23 s on 16 vCPUs (AMD EPYC).", "pydefect, finite-size charge corrections, 20 runs: 2 to 3 s each on 4 vCPUs, summing to 42 s.", "Its runs, timed or not, include those on the perfect crystal, and the semilocal search for the defect's structures."]}}